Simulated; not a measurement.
{"formula": "Gd3SiI3", "space_group": "I4_132", "property": "orbital make-up of the electronic states", "method": {"name": "r²SCAN+rVV10, with Löwdin's projections of the states", "program": "our DFT code", "known_error": "In our tests on 61 crystals, our DFT code and VASP agreed within 0.05 eV on a centre and 1 point on a share nine times in ten, but another choice of orbitals often changes a share by 10 to 60% of itself, and typically moves a centre by 0.1 eV, or by 0.3 for an early metal's d and 0.7 for a metal's p."}, "notes": ["Our DFT code projects the states on free atoms' orbitals, made orthogonal by Löwdin's method, and our own script averages over energy, so counts and shares are approximate.", "A shell's centre is the mean energy of the middle 80% of its filled states, over all its element's atoms, and its marks are the means around their 10% and 90% points. Its count includes its share of the bonds, so a formally empty shell has one too.", "r²SCAN puts Gd's filled 4f states about 3 eV too high, and its empty ones too low.", "Energies are from the Fermi level, and states are counted down to −12 eV, or −17 for Gd 5d, Si 3p and I 5p. A shell may have gaps between its marks, so its centre is a mean and needn't be a level. Weight in a distant band can pull a mark far out, and the centre too.", "Densities of states are of both spins, and are converged to about 5%, except beside narrow peaks and in dips. Those at the Fermi level are averaged over about 0.1 eV, so beside a steep edge they take in its tail.", "The rest of the states lies in shells that aren't named, such as most elements' outer s, or in no orbital, as between the atoms. Most metals' empty p shells aren't projected on, so their neighbours' counts and shares take in part of that weight.", "The d shell of Gd is wide enough to take in part of the neighbours' states, so its weight in the filled states and at the Fermi level can be too high.", "These states are calculated without spin–orbit coupling, which would split Gd 4f and I 5p.", "The remaining notes are on the crystal's structure and ground state.", "Without a U, r²SCAN+rVV10 can turn an insulating oxide or halide with moments into a metal."], "caution": "The crystal's structure or ground state is in some doubt; see the notes after the results.", "values": {"filled_shells": {"Gd 5d": {"electrons_per_atom": 2.2, "centre_eV": -3.04, "lower_mark_eV": null, "upper_mark_eV": -0.5}, "Gd 4f": {"electrons_per_atom": 7.0, "centre_eV": -6.15, "lower_mark_eV": -6.2, "upper_mark_eV": -6.1}, "Si 3p": {"electrons_per_atom": 3.1, "centre_eV": -2.15, "lower_mark_eV": -3.3, "upper_mark_eV": -1.7}, "I 5p": {"electrons_per_atom": 5.2, "centre_eV": -5.01, "lower_mark_eV": -6.1, "upper_mark_eV": -4.0}}, "states_at_the_fermi_level_per_eV_per_atom": 0.35, "mean_states_per_eV_per_atom_in_ranges_from_the_fermi_level": {"−1.5 to 0 eV": 0.19, "−0.3 to 0 eV": 0.23, "0 to 0.3 eV": 0.4, "0 to 1.5 eV": 2.39}, "shares_at_the_fermi_level_percent": {"Gd 5d": 81, "Gd 4f": 7, "I 5p": 4, "Si 3p": 2, "the rest": 6}, "states_at_the_fermi_level_per_eV_per_atom_of_its_element": {"Gd 5d": 0.66, "Gd 4f": 0.055, "Si 3p": 0.061, "I 5p": 0.035}}, "structure": {"cell": {"a": 12.116}, "sites": [["Gd", "24g", 0.125, 0.1072, 0.3572], ["Si", "8a", 0.125, 0.125, 0.125], ["I", "24h", 0.125, 0.3835, 0.8665]], "relaxed_in": "r²SCAN+rVV10", "starting_structure": "a calculated one from the Open Quantum Materials Database"}, "ground_state": {"method": "r²SCAN+rVV10", "program": "our DFT code", "energy_above_hull_meV_per_atom": 0, "magnetic_order": "ferrimagnetic", "kind_of_order_is_decided_in_this_method": false}, "notes_on_the_results": {"notes": ["Part of Gd 5d lies far down, among the s bands, which pull its lower mark down to −8.5 eV, so that isn't given as a value.", "Within 1.5 eV of the Fermi level the density of states, per eV and atom and averaged over about 0.1 eV, is highest (10.19) at +1.00 eV. It stays above half of that from +0.83 to +1.13 eV. Unaveraged, it is under 0.002, as in a gap or a very light band, from about −1.53 to −1.23 eV.", "The remaining notes are on the crystal's structure and ground state.", "The magnetic order is undecided, since the lowest states are too close to rank with confidence. Its opposed Gd moments are equal, as in an antiferromagnet, and it counts as ferrimagnetic only because the cell that was calculated lacks the symmetry that relates their sites in the structure that is given.", "In its magnetic order, a distortion shifts atoms by up to 0.03 Å, which is averaged out in the structure that is given.", "r²SCAN+rVV10 can choose the wrong magnetic order in a metal."]}, "run_times": {"this_property": ["Our DFT code, r²SCAN+rVV10 single point with density of states (28 atoms, 4×4×4 k-mesh, 8×8×8 k-mesh for the density of states, spin-polarised): 23 min on 16 vCPUs (AMD EPYC)."]}}